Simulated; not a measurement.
{"formula": "C6H5O2N", "space_group": "P-1", "property": "band gap", "method": {"name": "HSE06, without phonons or spin–orbit coupling, but for the values that name the coupling", "program": "dft", "known_error": "In our tests on crystals of molecules or rare-gas atoms, HSE06's gap was 2 to 4.6 eV narrower than our G₀W₀'s and 3.8 narrower than one measured band gap, though 0.3 above one edge of absorption."}, "notes": ["HSE06's band edges were sought on its k-mesh, at points where the ground state's bands lie at or near their edges, and where its own levels pointed to a narrower gap. So a place that symmetry doesn't fix is usually taken from those bands, and is only rough.", "Coordinates of k are in the reciprocal axes of the conventional cell."], "caution": "The crystal's structure or ground state is in some doubt; see the notes after the results.", "structure": {"cell": {"a": 6.25, "b": 6.965, "c": 7.431, "alpha": 103.75, "beta": 114.36, "gamma": 107.87}, "sites": [["C", "2i", 0.0341, 0.3047, 0.1374], ["C", "2i", 0.0557, 0.2946, 0.3275], ["C", "2i", 0.2477, 0.2431, 0.4531], ["C", "2i", 0.2825, 0.2335, 0.6622], ["C", "2i", 0.3725, 0.2118, 0.1883], ["C", "2i", 0.4091, 0.2007, 0.3819], ["H", "2i", 0.0736, 0.6732, 0.622], ["H", "2i", 0.1151, 0.659, 0.9669], ["H", "2i", 0.1592, 0.2765, 0.865], ["H", "2i", 0.4402, 0.8405, 0.5251], ["H", "2i", 0.4882, 0.1766, 0.1216], ["O", "2i", 0.127, 0.2884, 0.715], ["O", "2i", 0.442, 0.1786, 0.769], ["N", "2i", 0.1905, 0.2646, 0.0701]], "relaxed_in": "r²SCAN+rVV10", "starting_structure": "a measured one from the Crystallography Open Database"}, "values": {"band_gap_eV": 4.33, "gap_type": "indirect, but nearly direct", "valence_top_at": "zone-boundary point k = (0.5, −0.5, 0)", "conduction_bottom_at": "near k = (0.18, 0.3, −0.48)", "least_direct_gap_eV": 4.35, "least_direct_gap_at": "zone-boundary point k = (0.5, 0, −0.5)", "band_gap_with_spin_orbit_eV": 4.33}, "ground_state": {"method": "r²SCAN+rVV10", "program": "dft", "energy_above_hull_meV_per_atom": 211, "band_gap_eV": 3.5, "magnetic_order": "none"}, "notes_on_the_results": {"notes": ["Spin–orbit coupling doesn't change the gap in r²SCAN on this structure, and so is taken not to change HSE06's.", "The remaining notes are on the crystal's structure and ground state.", "Its volume ends 8% smaller than in the measured structure from which it began. The calculation leaves out thermal and zero-point expansion.", "Learned potentials relaxed some other structures of this formula and put them higher, and DFT didn't calculate them, so one may still be lower."]}, "run_times": {"this_property": ["HSE06 single point with band energies (28 atoms, 3×3×3 k-mesh, bands at 9 k-points): 18 s on 16 vCPUs (AMD EPYC).", "r²SCAN single point, 2 runs (28 atoms): 5 s (45 k-points) and 12 s (150 k-points) on 16 vCPUs (AMD EPYC).", "r²SCAN single point with band energies, 2 runs (28 atoms, 45 k-points): 6 s (bands at 45 k-points) and 13 s (bands at 144 k-points) on 16 vCPUs (AMD EPYC).", "r²SCAN+SOC single point with band energies (28 atoms, 45 k-points, with a search for the band edges over many further k-points): 13 s on 16 vCPUs (AMD EPYC).", "Together these used 18 vCPU-minutes.", "Of these, the runs added for a study of the band edges with spin–orbit coupling (methods run: r²SCAN, r²SCAN+SOC) used 13 vCPU-minutes.", "A calculation may also rest on runs that weren't added for it."]}}